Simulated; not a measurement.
{"formula": "Y2NiF8", "space_group": "C2/m", "property": "orbital make-up of the electronic states", "method": {"name": "r²SCAN+U (U = 2.4 eV on Ni), with Löwdin's projections of the states", "program": "our DFT code", "known_error": "In our tests on eleven compounds of Cr to Ni, VASP's U, which acts on other orbitals than our DFT code's, gave the d states 1 to 9 points more of the valence edge, in one made the lowest empty state another band's, and moved the d states' centre up by up to 0.4 eV and the anion's p down by up to 0.6 in the five where those were compared, while another choice of orbitals often changes a share by 10 to 60% of itself."}, "notes": ["Our DFT code projects the states on free atoms' orbitals, made orthogonal by Löwdin's method, and our own script averages over energy, so counts and shares are approximate.", "A shell's centre is the mean energy of the middle 80% of its filled states, over all its element's atoms, and its marks are the means around their 10% and 90% points. Its count includes its share of the bonds, so a formally empty shell has one too.", "What a shell has below the lowest energy that is counted, as in the 2s bands of N, O and F, is left out, so its count can be short.", "Energies are from the valence-band top, and states are counted down to −12 eV. A shell may have gaps between its marks, so its centre is a mean and needn't be a level. Weight in a distant band can pull a mark far out, and the centre too.", "The U lowers the filled states of the shell that it acts on and raises the empty ones, so these figures depend on its size.", "The shares of the highest filled and the lowest empty state are means over any states that are degenerate with them. Those within 0.3 eV can differ, since a flatter band nearby can outweigh that state.", "The rest of the states lies in shells that aren't named, such as most elements' outer s, or in no orbital, as between the atoms. Most metals' empty p shells aren't projected on, so their neighbours' counts and shares take in part of that weight.", "The d shell of Y is wide enough to take in part of the neighbours' states, so its weight in the filled states can be too high.", "The remaining notes are on the crystal's structure and ground state.", "In our tests on five chlorides and bromides, the gap in r²SCAN with a U was up to 1.5 eV too narrow. We have tested no fluoride, whose gap may be several eV too narrow.", "r²SCAN+U can choose the wrong magnetic order, or give one to a crystal that really has none."], "caution": "The crystal's structure or ground state is in some doubt; see the notes after the results.", "structure": {"cell": {"a": 9.441, "b": 7.047, "c": 4.543, "beta": 108.94}, "sites": [["Y", "4i", 0.3243, 0, 0.6192], ["Ni", "2a", 0, 0, 0], ["F", "4i", 0.1325, 0, 0.7566], ["F", "4i", 0.4197, 0, 0.2002], ["F", "8j", 0.1462, 0.1923, 0.2644]], "relaxed_in": "r²SCAN+U (U = 2.4 eV on Ni)", "starting_structure": "a calculated one from the Alexandria database"}, "values": {"filled_shells": {"Y 4d": {"electrons_per_atom": 0.9, "centre_eV": -3.79, "lower_mark_eV": -4.9, "upper_mark_eV": -2.2}, "Ni 3d": {"electrons_per_atom": 8.1, "centre_eV": -1.46, "lower_mark_eV": -4.7, "upper_mark_eV": -0.1}, "F 2p": {"electrons_per_atom": 5.6, "centre_eV": -3.06, "lower_mark_eV": -4.6, "upper_mark_eV": -1.5}}, "shares_within_0.3_eV_of_the_valence_band_top_percent": {"Ni 3d": 66, "F 2p": 32, "Y 4d": 1, "the rest": 1}, "shares_within_0.3_eV_of_the_conduction_band_bottom_percent": {"Ni 3d": 89, "F 2p": 6, "Y 4d": 2, "the rest": 2}, "shares_of_the_highest_filled_state_percent": {"Ni 3d": 74, "F 2p": 25, "Y 4d": 1}, "shares_of_the_lowest_empty_state_percent": {"Ni 3d": 88, "F 2p": 5, "Y 4d": 4, "the rest": 3}}, "ground_state": {"method": "r²SCAN+U", "program": "our DFT code", "energy_above_hull_meV_per_atom": 49, "magnetic_order": "antiferromagnetic", "kind_of_order_is_decided_in_this_method": false}, "notes_on_the_results": {"notes": ["The remaining notes are on the crystal's structure and ground state.", "The magnetic order is undecided, since the lowest states are too close to rank with confidence.", "The gap depends on the order: in r²SCAN+U and on the same k-points, another state, with a net moment of 2.0 μB per formula unit, has a gap that is 0.06 eV narrower."]}, "run_times": {"this_property": ["Our DFT code, r²SCAN+U single point with density of states (22 atoms, 72 k-points, 728-point k-mesh for the density of states, spin-polarised): 72 s on 16 vCPUs (AMD EPYC)."]}}